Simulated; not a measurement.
{"formula": "NbNi9Si2", "space_group": "P4/mmm", "property": "relaxed structure and formation energy", "method": {"name": "r²SCAN", "program": "dft", "known_error": "On alloys and other crystals with few anions or none in our tests, it missed measured formation enthalpies by 0.05 eV per atom and volumes by 1.5% on average. Its competing phases and elements may have used any of our builds. Put on one zero, their energies agreed within 0.13 meV per atom in nine of ten, but about one magnetic run in fifty ended in another state."}, "notes": ["A learned potential took the relaxation's first steps, and DFT finished it. No distortion of lower symmetry was looked for, except any that an order of spins or orbitals brings, so the crystal may be unstable against one.", "The hull is built from a list of measured and predicted phases of these elements, in the same method. Most of those were relaxed by a learned potential and then loosely by DFT, which in a few left the potential's cell as it was.", "In our tests the cohesive energies of 22 transition metals missed by 0.4 eV per atom on average, and a compound carries its elements' errors in proportion.", "The states at the Fermi level are averaged over about 0.1 eV.", "A label such as Ni1 counts that element's sites, in the structure's order.", "The formation energy is relative to bcc Nb, ferromagnetic fcc Ni and diamond Si.", "Our list of phases has no other structure of this formula, so none was compared."], "values": {"formation_energy_eV_per_atom": -0.364, "energy_above_hull_meV_per_atom": 21, "cohesive_energy_eV_per_atom": 5.17, "band_gap_eV": 0.0, "states_at_fermi_level_per_eV_per_atom": 0.33, "unenhanced_sommerfeld_coefficient_mJ_per_K2_per_mol_of_atoms": 0.77, "density_g_per_cm3": 8.55, "volume_Å3_per_atom": 10.96, "magnetic_order": "none", "dimensions_of_bonding": 3, "is_polar": false, "nearest_neighbours_Å": {"Ni–Si": 2.43, "Ni–Ni": 2.45, "Nb–Ni": 2.51}, "neighbours": {"Nb": "12 Ni (4 at 2.51 and 8 at 2.56 Å) [cuboctahedron]", "Ni1": "4 Nb at 2.51 Å and 8 Ni at 2.56 Å [cuboctahedron]", "Ni2": "4 Si at 2.43 Å and 8 Ni (4 at 2.45 and 4 at 2.51 Å) [cuboctahedron]", "Ni3": "8 Ni at 2.45 Å and 4 Si at 2.51 Å [cuboctahedron]", "Ni4": "8 Ni (2 at 2.45, 4 at 2.51 and 2 at 2.56 Å), 2 Si at 2.47 Å and 2 Nb at 2.56 Å [cuboctahedron]", "Si": "12 Ni (4 at 2.43, 4 at 2.47 and 4 at 2.51 Å) [cuboctahedron]"}, "shortest_distances_of_other_pairs_Å": {"Si–Si": 3.33, "Nb–Nb": 3.54, "Nb–Si": 3.57}, "lowest_mixture_of_other_formulas": [{"formula": "Ni3Si", "space_group": "Pm-3m", "share_of_atoms": 0.667, "formation_energy_eV_per_atom": -0.437, "structure_is_from": "the Materials Project"}, {"formula": "NbNi3", "space_group": "Pmmn", "share_of_atoms": 0.333, "formation_energy_eV_per_atom": -0.281, "structure_is_from": "the Materials Project"}], "energy_above_that_mixture_meV_per_atom": 21}, "structure": {"cell": {"a": 3.544, "c": 10.473}, "sites": [["Nb", "1a", 0, 0, 0], ["Ni", "1c", 0.5, 0.5, 0], ["Ni", "2e", 0, 0.5, 0.5], ["Ni", "2h", 0.5, 0.5, 0.3381], ["Ni", "4i", 0, 0.5, 0.1761], ["Si", "2g", 0, 0, 0.3408]], "relaxed_in": "r²SCAN", "before_relaxation": {"source": "a calculated one from the Alexandria database", "space_group": "P4/mmm", "cell": {"a": 3.582, "c": 10.622}, "sites": [["Nb", "1a", 0, 0, 0], ["Ni", "1c", 0.5, 0.5, 0], ["Ni", "2e", 0, 0.5, 0.5], ["Ni", "2h", 0.5, 0.5, 0.3379], ["Ni", "4i", 0, 0.5, 0.176], ["Si", "2g", 0, 0, 0.3417]]}}, "notes_on_the_results": {"notes": ["The relaxed crystal is itself among the listed phases, one from Alexandria.", "No lower state came from starting with parallel or opposed spins."]}, "run_times": {"relaxation_and_ground_state": ["The learned potential PET-OMat, first guess at the structure, which DFT may not use (12 atoms): 7 s on 4 vCPUs (Intel Xeon).", "r²SCAN single point, 9 runs (12 atoms): from 10 s (256 k-points, light settings) to 27 s (256 k-points, spin-polarised, light settings) on 4 vCPUs (AMD EPYC), summing to 2.5 min.", "r²SCAN single point, 2 runs (24 atoms, 128 k-points, spin-polarised, light settings): 16 to 29 s each on 16 vCPUs (AMD EPYC).", "r²SCAN relaxation (12 atoms, 288 k-points, 4 steps): 4 s on 16 vCPUs (AMD EPYC).", "r²SCAN single point with band energies (12 atoms, 324 k-points, bands at 164 k-points): 12 s on 16 vCPUs (AMD EPYC).", "Together these used 27 vCPU-minutes."]}}